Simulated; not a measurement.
{"formula": "Ti3Co2Zn", "space_group": "P4/mmm", "property": "magnetic moments under pressure", "method": {"name": "r²SCAN, from cells of slightly less and more volume with the shape and atoms relaxed, at 0 K", "program": "dft", "known_error": "In our tests of r²SCAN on three strongly magnetic metals, the net moment's fall with pressure was within 12% of the measured one in two of them, but three times too small in YFe₂, and in 29 crystals whose d ln m/d ln V was 1 or more, another meta-GGA found no magnetic order in half, and typically differed by a factor of two in the rest."}, "notes": ["The remaining notes are on the crystal's structure and ground state.", "r²SCAN puts the magnetic metals Cr, Fe and Co too low in energy beside many of their compounds, so one that has been made can seem unstable, most of all where that element is among its competing phases.", "r²SCAN can give a metal moments that are too large, or that the real one lacks, and can choose the wrong order."], "structure": {"cell": {"a": 3.001, "c": 9.326}, "sites": [["Ti", "1a", 0, 0, 0], ["Ti", "2g", 0, 0, 0.3197], ["Co", "2h", 0.5, 0.5, 0.1622], ["Zn", "1d", 0.5, 0.5, 0.5]], "relaxed_in": "r²SCAN", "starting_structure": "a calculated one from the Alexandria database"}, "values": {"log_moment_slope_with_log_volume": 1.47, "hydrostatic_bulk_modulus_GPa": 145}, "ground_state": {"method": "r²SCAN", "program": "dft", "energy_above_hull_meV_per_atom": 26, "magnetic_order": "antiferromagnetic"}, "notes_on_the_results": {"notes": ["With 2% less and more volume (steps of 0.02 in ln V), and the shape and atoms relaxed, in the same magnetic order, the pressure changes by +3.04 and −2.78 GPa, which is a bulk modulus of 145 GPa. Each 1% of volume changes a by 0.31% and c by 0.38%.", "The integral of the spin density's size, which is 0.71 μB per atom, changes by −2.93% when squeezed and by +2.96% when stretched, so d ln m/d ln V is 1.47."]}, "run_times": {"this_property": ["r²SCAN relaxation in a fixed cell, 5 runs (12 atoms, 512 k-points, spin-polarised): from 11 s to 22 s (both of those: 3 steps) on 16 vCPUs (AMD EPYC), summing to 75 s."]}}